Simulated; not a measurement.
{"formula": "Au4I3Cl", "space_group": "Cmm2", "property": "orbital make-up of the electronic states", "method": {"name": "r²SCAN+rVV10, with Löwdin's projections of the states", "program": "our DFT code", "known_error": "In our tests on 61 crystals, our DFT code and VASP agreed within 0.05 eV on a centre and 1 point on a share nine times in ten, but another choice of orbitals often changes a share by 10 to 60% of itself, and typically moves a centre by 0.1 eV, or by 0.3 for an early metal's d and 0.7 for a metal's p."}, "notes": ["Our DFT code projects the states on free atoms' orbitals, made orthogonal by Löwdin's method, and our own script averages over energy, so counts and shares are approximate.", "A shell's centre is the mean energy of the middle 80% of its filled states, over all its element's atoms, and its marks are the means around their 10% and 90% points. Its count includes its share of the bonds, so a formally empty shell has one too.", "Energies are from the valence-band top, and states are counted down to −12 eV, or −17 for I 5p and Cl 3p. A shell may have gaps between its marks, so its centre is a mean and needn't be a level. Weight in a distant band can pull a mark far out, and the centre too.", "The shares of the highest filled and the lowest empty state are means over any states that are degenerate with them. Those within 0.3 eV can differ, since a flatter band nearby can outweigh that state.", "These states are calculated without spin–orbit coupling, which would split Au 5d and I 5p.", "The remaining notes are on the crystal's structure and ground state.", "In our tests on compounds of Rh, Ir, Pd, Pt or Au with oxygen or a halogen, the gap in r²SCAN+rVV10 was typically 30 to 50% narrower than HSE06's, which may itself be too wide.", "With spin–orbit coupling a gap in r²SCAN+rVV10 is usually too narrow, so it needn't be nearer the real one than the gap without."], "caution": "Some of these results are doubtful; see the notes after them.", "values": {"filled_shells": {"Au 5d": {"electrons_per_atom": 9.7, "centre_eV": -3.62, "lower_mark_eV": -5.3, "upper_mark_eV": -1.9}, "I 5p": {"electrons_per_atom": 5.2, "centre_eV": -3.1, "lower_mark_eV": -5.7, "upper_mark_eV": -1.1}, "Cl 3p": {"electrons_per_atom": 5.4, "centre_eV": -4.44, "lower_mark_eV": -6.6, "upper_mark_eV": -2.1}}, "shares_within_0.3_eV_of_the_valence_band_top_percent": {"I 5p": 53, "Au 5d": 39, "Cl 3p": 1, "the rest": 7}, "shares_within_0.3_eV_of_the_conduction_band_bottom_percent": {"I 5p": 24, "Cl 3p": 11, "Au 5d": 10, "the rest": 55}, "shares_of_the_highest_filled_state_percent": {"I 5p": 56, "Au 5d": 39, "Cl 3p": 1, "the rest": 4}, "shares_of_the_lowest_empty_state_percent": {"I 5p": 25, "Au 5d": 11, "Cl 3p": 10, "the rest": 54}}, "structure": {"cell": {"a": 5.953, "b": 6.054, "c": 13.332}, "sites": [["Au", "4d", 0.2517, 0, 0], ["Au", "4e", 0, 0.2519, 0.4733], ["I", "2a", 0, 0, 0.1615], ["I", "2a", 0, 0, 0.6309], ["I", "2b", 0, 0.5, 0.8364], ["Cl", "2b", 0, 0.5, 0.3353]], "relaxed_in": "r²SCAN+rVV10", "starting_structure": "a calculated one from the Open Quantum Materials Database"}, "ground_state": {"method": "r²SCAN+rVV10", "program": "our DFT code", "energy_above_hull_meV_per_atom": 15, "magnetic_order": "none"}, "notes_on_the_results": {"notes": ["The rest of the states lies in shells that aren't named, such as most elements' outer s, or in no orbital, as between the atoms. At the conduction-band bottom it is so large that the named shells are a poor description. Most metals' empty p shells aren't projected on, so their neighbours' counts and shares take in part of that weight."]}, "run_times": {"this_property": ["Our DFT code, r²SCAN+rVV10 single point with density of states (8 atoms, 108 k-points, 845-point k-mesh for the density of states): 63 s on 16 vCPUs (Intel Xeon)."]}}